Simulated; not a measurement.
{"formula": "SnIr2S5", "space_group": "P2/m", "property": "Mössbauer parameters", "of": {"nucleus": "119Sn"}, "method": {"name": "r²SCAN+rVV10", "program": "dft", "known_error": "In our tests its isomer shifts missed 27 measured ones by 0.12 mm/s on average, and its splittings were typically a quarter off, and too large for tin(II)."}, "notes": ["The parameters are for atoms at rest. Velocities are for the γ ray of 23.87 keV. The splitting has the sign of eQVzz, for the excited level's tabulated quadrupole moment Q of −132 mb (Stone, IAEA, INDC(NDS)-0833, 2021).", "The isomer shift is against CaSnO₃ or SnO₂, from the density at the nucleus by a straight line that is fitted to the measured shifts of 27 sites. How well it ranks similar crystals hasn't been tested.", "Spin–orbit coupling is left out, which can move the gradients at and beside Sn and Ir. In our tests it moved some heavy elements' by next to nothing, and Bi's in Bi₂Se₃ by over half.", "The remaining notes are on the crystal's structure and ground state.", "The gap in r²SCAN+rVV10 is typically 20 to 30% too narrow, by our tests."], "values": {"sites": {"Sn": {"isomer_shift_mm_per_s": 1.69, "quadrupole_splitting_mm_per_s": 1.54, "Vzz_1e21_V_per_m2": -17.5, "asymmetry": 0.61, "Vzz_axis": "along c (towards a neighbouring Ir)"}}}, "structure": {"cell": {"a": 7.27, "b": 3.59, "c": 12.171, "beta": 102.78}, "sites": [["Sn", "2m", 0.1696, 0, 0.3439], ["Ir", "2m", 0.2499, 0, 0.1441], ["Ir", "2n", 0.2559, 0.5, 0.8526], ["S", "2m", 0.1842, 0, 0.7189], ["S", "2m", 0.3424, 0, 0.9737], ["S", "2n", 0.0427, 0.5, 0.0992], ["S", "2n", 0.245, 0.5, 0.4757], ["S", "2n", 0.4618, 0.5, 0.2154]], "relaxed_in": "r²SCAN+rVV10", "starting_structure": "a guess, made by putting other elements into another crystal's structure, and relaxing or resizing it with learned potentials"}, "ground_state": {"method": "r²SCAN+rVV10", "program": "dft", "energy_above_hull_meV_per_atom": 0, "magnetic_order": "none"}, "notes_on_the_results": {"notes": ["By Löwdin's projections, Sn's valence shell holds 1.33 s and 2.10 p electrons, of which the p orbital along the axis of Vzz holds 0.83 electrons, and the two across it 0.63 each on average. These counts move charge from anions to cations, so they compare only between sites with like neighbours, and to about 0.03 electron. In our tests an imbalance of under 0.2 electron followed the gradient poorly. In a few test crystals an s electron was worth about +3.6 mm/s of shift, and a p electron −0.4."]}, "run_times": {"this_property": ["r²SCAN+rVV10 single point with electric field gradients (16 atoms, 120 k-points): 7 s on 16 vCPUs (AMD EPYC).", "r²SCAN+rVV10 single point (16 atoms, 120 k-points): 13 s on 16 vCPUs (AMD EPYC).", "Together these used 5.3 vCPU-minutes."]}}